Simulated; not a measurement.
{"formula": "ScNiRh4In2", "space_group": "P4/mmm", "property": "relaxed structure and formation energy", "method": {"name": "r²SCAN", "program": "dft", "known_error": "On magnetic metals in our tests, it missed measured formation enthalpies by 0.08 eV per atom and volumes by 2% on average. Its competing phases and elements may have used any of our builds. Put on one zero, their energies agreed within 0.13 meV per atom in nine of ten, but about one magnetic run in fifty ended in another state."}, "notes": ["A learned potential took the relaxation's first steps, and DFT finished it. No distortion of lower symmetry was looked for, except any that an order of spins or orbitals brings, so the crystal may be unstable against one.", "The hull is built from a list of measured and predicted phases of these elements, in the same method. Most of those were relaxed by a learned potential and then loosely by DFT, which in a few left the potential's cell as it was.", "In our tests the cohesive energies of 22 transition metals missed by 0.4 eV per atom on average, and a compound carries its elements' errors in proportion.", "The states at the Fermi level are averaged over about 0.1 eV.", "A label such as In1 counts that element's sites, in the structure's order.", "The formation energy is relative to hcp Sc (ferromagnetic in r²SCAN, unlike the real metal; the moments lower that metal by about 40 meV per Sc atom), ferromagnetic fcc Ni, fcc Rh and tetragonal In.", "Our list of phases has no other structure of this formula, so none was compared.", "r²SCAN can give a metal moments that are too large, or that the real one lacks, and can choose the wrong order."], "structure": {"cell": {"a": 4.423, "c": 6.299}, "sites": [["Sc", "1a", 0, 0, 0], ["Ni", "1d", 0.5, 0.5, 0.5], ["Rh", "4i", 0, 0.5, 0.2617], ["In", "1b", 0, 0, 0.5], ["In", "1c", 0.5, 0.5, 0]], "relaxed_in": "r²SCAN", "before_relaxation": {"source": "a calculated one from the Open Quantum Materials Database", "space_group": "P4/mmm", "cell": {"a": 4.496, "c": 6.264}, "sites": [["Sc", "1a", 0, 0, 0], ["Ni", "1d", 0.5, 0.5, 0.5], ["Rh", "4i", 0, 0.5, 0.2619], ["In", "1b", 0, 0, 0.5], ["In", "1c", 0.5, 0.5, 0]]}}, "values": {"formation_energy_eV_per_atom": -0.564, "energy_above_hull_meV_per_atom": 37, "cohesive_energy_eV_per_atom": 4.97, "band_gap_eV": 0.0, "states_at_fermi_level_per_eV_per_atom": 0.27, "unenhanced_sommerfeld_coefficient_mJ_per_K2_per_mol_of_atoms": 0.63, "density_g_per_cm3": 10.04, "volume_Å3_per_atom": 15.41, "magnetic_order": "antiferromagnetic", "kind_of_order_is_decided_in_this_method": true, "net_moment_μB_per_formula_unit": 0.0, "dimensions_of_bonding": 3, "is_polar": false, "nearest_neighbours_Å": {"Ni–Rh": 2.67, "Rh–In": 2.67, "Sc–Rh": 2.76}, "neighbours": {"Sc": "8 Rh at 2.76 Å and 6 In (4 at 3.13 and 2 at 3.15 Å)", "Ni": "8 Rh at 2.67 Å and 6 In (4 at 3.13 and 2 at 3.15 Å)", "Rh": "2 Ni at 2.67 Å, 4 In (2 at 2.67 and 2 at 2.76 Å), 2 Sc at 2.76 Å and 5 Rh (1 at 3.00 and 4 at 3.13 Å)", "In1": "8 Rh at 2.67 Å, 4 Ni at 3.13 Å and 2 Sc at 3.15 Å", "In2": "8 Rh at 2.76 Å, 4 Sc at 3.13 Å and 2 Ni at 3.15 Å"}, "lowest_mixture_of_other_formulas": [{"formula": "ScRh6In5", "space_group": "Cmmm", "share_of_atoms": 0.438, "formation_energy_eV_per_atom": -0.661, "structure_is_from": "Alexandria"}, {"formula": "ScRh2In", "space_group": "Fm-3m", "share_of_atoms": 0.271, "formation_energy_eV_per_atom": -0.926, "structure_is_from": "the Materials Project"}, {"formula": "ScRh7", "space_group": "Fm-3m", "share_of_atoms": 0.167, "formation_energy_eV_per_atom": -0.364, "structure_is_from": "Alexandria"}, {"formula": "Ni", "share_of_atoms": 0.125}], "energy_above_that_mixture_meV_per_atom": 37}, "notes_on_the_results": {"notes": ["It has no gap, as the valence and conduction bands overlap, by at least 0.32 eV."]}, "run_times": {"relaxation_and_ground_state": ["The learned potential PET-OMat, first guess at the structure, which DFT may not use (8 atoms): 12 s on 4 vCPUs (AMD EPYC).", "r²SCAN single point (8 atoms, 72 k-points, spin-polarised): 20 s on 4 vCPUs (AMD EPYC).", "r²SCAN single point (16 atoms, 200 k-points, spin-polarised, light settings): 26 s on 16 vCPUs (AMD EPYC).", "r²SCAN relaxation, 3 runs (spin-polarised): from 14 s (8 atoms, 294 k-points, 4 steps) to 30 s (16 atoms, 144 k-points, 5 steps) on 16 vCPUs (AMD EPYC), summing to 66 s.", "r²SCAN single point, 7 runs: from 8 s (8 atoms, 392 k-points, light settings) to 39 s (16 atoms, 196 k-points, spin-polarised, light settings) on 4 vCPUs (AMD EPYC), summing to 2.5 min.", "r²SCAN single point, 4 runs (16 atoms, spin-polarised): from 10 s (200 k-points, light settings) to 29 s (256 k-points, light settings) on 16 vCPUs (AMD EPYC), summing to 81 s.", "r²SCAN single point with band energies, 4 runs (16 atoms, 384 k-points, spin-polarised): from 26 s (bands at 11 k-points) to 61 s (bands at 289 k-points) on 16 vCPUs (AMD EPYC), summing to 2.6 min.", "Together these used 1.7 vCPU-hours."]}}